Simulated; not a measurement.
{"series": "Defects on a site of Cu in θ-phase CuAl2", "what_changes": "the guest", "about": "These values are gathered from the members' own records, and the series may have further members that aren't given here. A pair of members is compared in the methods that have both. The methods disagree on it if two put it in opposite orders, each by more than any stated margin, and it's otherwise too close to tell if one is within that margin. Signs are counted likewise. A percentage is null where the mean size is within the margin. Agreement between methods doesn't show that they're right.", "quantities": [{"quantity": "the relaxation volume, in Å³", "methods_and_checks": ["Plane-wave PAW DFT, from supercells' stresses, with each method on its own lattice. On about 4×4×4 k-points the main method (PBEsol, or RPBE in Fe, Co and Ni) missed 63 measured volumes of solutes and vacancies in elemental metals by just over 25% of their mean size on average, with every clear sign right, which narrowly fails a mark that was set beforehand. It was worst in iron and for both vacancies that were checked, whose contractions came out about twice the measured ones. No compound was checked. The series' departures from straight lines depend on the k-mesh, and are unsure."], "members": [{"member": "Ag on a site of Cu", "PBEsol": 8.6, "r²SCAN": 9.0, "RPBE": 9.3}, {"member": "Al on a site of Cu", "PBEsol": 7.8, "r²SCAN": 7.7, "RPBE": 7.5}, {"member": "Au on a site of Cu", "PBEsol": 8.8, "r²SCAN": 9.2, "RPBE": 9.0}, {"member": "Cd on a site of Cu", "PBEsol": 13.7, "r²SCAN": 14.3, "RPBE": 15.1}, {"member": "Co on a site of Cu", "PBEsol": -3.7, "r²SCAN": -3.6, "RPBE": -4.0}, {"member": "Cr on a site of Cu", "PBEsol": 2.1, "r²SCAN": 4.9, "RPBE": 3.1}, {"member": "Fe on a site of Cu", "PBEsol": -3.2, "r²SCAN": -1.7, "RPBE": -3.5}, {"member": "Ga on a site of Cu", "PBEsol": 6.8, "r²SCAN": 6.8, "RPBE": 7.2}, {"member": "Ge on a site of Cu", "PBEsol": 8.1, "r²SCAN": 8.2, "RPBE": 8.4}, {"member": "Hf on a site of Cu", "PBEsol": 19.2, "r²SCAN": 20.3, "RPBE": 20.5}, {"member": "In on a site of Cu", "PBEsol": 17.4, "r²SCAN": 18.0, "RPBE": 18.8}, {"member": "Ir on a site of Cu", "PBEsol": 4.0, "r²SCAN": 4.4, "RPBE": 3.4}, {"member": "Li on a site of Cu", "PBEsol": 1.8, "r²SCAN": 1.7, "RPBE": 1.8}, {"member": "Mg on a site of Cu", "PBEsol": 12.4, "r²SCAN": 12.3, "RPBE": 13.1}, {"member": "Mn on a site of Cu", "PBEsol": -1.0, "r²SCAN": 2.8, "RPBE": 0.4}, {"member": "Mo on a site of Cu", "PBEsol": 8.8, "r²SCAN": 9.6, "RPBE": 8.7}, {"member": "Nb on a site of Cu", "PBEsol": 13.9, "r²SCAN": 14.9, "RPBE": 14.2}, {"member": "Ni on a site of Cu", "PBEsol": -2.8, "r²SCAN": -2.8, "RPBE": -3.1}, {"member": "P on a site of Cu", "PBEsol": 3.7, "r²SCAN": 3.8, "RPBE": 3.5}, {"member": "Pd on a site of Cu", "PBEsol": 4.6, "r²SCAN": 4.9, "RPBE": 4.6}, {"member": "Pt on a site of Cu", "PBEsol": 5.3, "r²SCAN": 5.7, "RPBE": 4.9}, {"member": "Re on a site of Cu", "PBEsol": 6.5, "r²SCAN": 7.1, "RPBE": 6.1}, {"member": "Rh on a site of Cu", "PBEsol": 2.9, "r²SCAN": 3.3, "RPBE": 2.6}, {"member": "Ru on a site of Cu", "PBEsol": 3.3, "r²SCAN": 3.7, "RPBE": 2.9}, {"member": "S on a site of Cu", "PBEsol": 7.4, "r²SCAN": 9.6, "RPBE": 9.3}, {"member": "Sb on a site of Cu", "PBEsol": 20.9, "r²SCAN": 21.7, "RPBE": 22.2}, {"member": "Sc on a site of Cu", "PBEsol": 17.1, "r²SCAN": 18.5, "RPBE": 18.5}, {"member": "Si on a site of Cu", "PBEsol": 4.2, "r²SCAN": 4.0, "RPBE": 3.6}, {"member": "Sn on a site of Cu", "PBEsol": 19.3, "r²SCAN": 20.0, "RPBE": 20.5}, {"member": "Ta on a site of Cu", "PBEsol": 14.1, "r²SCAN": 15.0, "RPBE": 14.4}, {"member": "Ti on a site of Cu", "PBEsol": 10.5, "r²SCAN": 11.5, "RPBE": 11.0}, {"member": "W on a site of Cu", "PBEsol": 9.7, "r²SCAN": 10.4, "RPBE": 9.5}, {"member": "Y on a site of Cu", "PBEsol": 26.4, "r²SCAN": 28.9, "RPBE": 28.9}, {"member": "Zn on a site of Cu", "PBEsol": 4.2, "r²SCAN": 4.2, "RPBE": 4.6}, {"member": "Zr on a site of Cu", "PBEsol": 18.8, "r²SCAN": 20.3, "RPBE": 19.7}, {"member": "a vacancy of Cu", "PBEsol": -5.7, "r²SCAN": -5.9, "RPBE": -6.5}, {"member": "vanadium on a site of Cu", "PBEsol": 5.1, "r²SCAN": 6.7, "RPBE": 5.4}], "agreement": {"margin": 0.7, "all methods": {"on_each_member's_sign": {"agree": 36, "disagree": 1}, "on_each_pair's_order": {"agree": 606, "disagree": 5, "too_close_to_tell": 55}}, "r²SCAN against PBEsol": {"on_each_member's_sign": {"agree": 36, "disagree": 1}, "on_each_pair's_order": {"agree": 611, "disagree": 5, "too_close_to_tell": 50}, "mean_difference": 0.768, "mean_absolute_difference_as_percent_of_the_mean_size": 8.9, "mean_absolute_difference_in_changes_between_members_as_percent_of_their_mean_size": 10.9}, "RPBE against PBEsol": {"on_each_member's_sign": {"agree": 36, "disagree": 0, "too_close_to_tell": 1}, "on_each_pair's_order": {"agree": 615, "disagree": 0, "too_close_to_tell": 51}, "mean_difference": 0.395, "mean_absolute_difference_as_percent_of_the_mean_size": 7.5, "mean_absolute_difference_in_changes_between_members_as_percent_of_their_mean_size": 10.5}}}]}